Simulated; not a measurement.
{"formula": "Zn2InPN4", "space_group": "Pmn2_1", "property": "spontaneous polarisation and its reversal", "method": {"name": "r²SCAN, by the Berry phase along a path from a relaxed non-polar structure, at 0 K", "program": "The DFT code, with our own scripts for that structure, the path, the branch and the barrier", "known_error": "No measurement tests this route's polarisation, but those of 22 ferroelectric phases were typically 28% from the measured ones in our tests."}, "notes": ["The polarisation by this route is the change from the reference, a non-polar structure halfway to the reversed crystal, on the one branch that the Berry phase follows over 7 points of a path from there to the crystal, which are interpolated and not relaxed. It is the charge that this route carries, and one that moves other atoms, or turns whole molecules, can give another size or the opposite sign.", "The reference was relaxed with its symmetry held, and is given with its own axes, origin and order of sites.", "The shifts of the crystal's sites run from the reference to the crystal, and are measured from the mean of the N atoms.", "The reference is the top of the path. Another route could be easier.", "The ideal field comes from the path's steepest slope of the energy against the polarisation, with the whole crystal turning over at once. Real crystals switch at far lower fields, by moving the walls between domains, if they don't break down first.", "The remaining notes are on the crystal's structure and ground state.", "The gap in r²SCAN is typically 20 to 30% too narrow, by our tests."], "caution": "Some of these results are doubtful; see the notes after them.", "structure": {"cell": {"a": 6.389, "b": 5.513, "c": 5.226}, "sites": [["Zn", "4b", 0.2477, 0.1693, 0], ["In", "2a", 0, 0.3477, 0.4984], ["P", "2a", 0, 0.6806, 0.0013], ["N", "2a", 0, 0.3912, 0.91], ["N", "2a", 0, 0.6959, 0.3167], ["N", "4b", 0.2096, 0.8222, 0.8864]], "relaxed_in": "r²SCAN", "starting_structure": "a calculated one from the Alexandria database"}, "values": {"spontaneous_polarisation_μC_per_cm2": null, "switching_barrier_upper_bound_meV_per_atom": 383, "polar_well_depth_upper_bound_meV_per_atom": null, "ideal_switching_field_upper_bound_MV_per_cm": 62.3, "polarisation_by_this_route_μC_per_cm2": 135, "its_components_along_the_axes_μC_per_cm2": {"c": 135}, "quanta_between_branches_μC_per_cm2": {"c": 45.5}, "shifts_along_the_polarisation_Å": {"Zn": 0.65, "In": 0.65, "P": 0.66, "N1": 0.18, "N2": -0.3, "N3": 0.06}, "reference_band_gap_eV": 0.64, "reference_energy_above_the_crystal_meV_per_atom": 383, "reference_structure": {"space_group": "Pmmn", "origin_choice": 2, "cell": {"a": 5.405, "b": 6.604, "c": 5.586}, "sites": [["Zn", "4e", 0.25, 0.5117, 0.17], ["In", "2a", 0.25, 0.25, 0.6555], ["P", "2b", 0.25, 0.75, 0.6755], ["N", "2a", 0.25, 0.25, 0.295], ["N", "2b", 0.25, 0.75, 0.3873], ["N", "4e", 0.25, 0.5419, 0.8215]]}}, "ground_state": {"method": "r²SCAN", "program": "dft", "energy_above_hull_meV_per_atom": 0, "magnetic_order": "none"}, "notes_on_the_results": {"notes": ["The polarisation is given as this route's and not as the crystal's, since the route breaks covalent bonds of N and P, and so doesn't show that a field could reverse the crystal.", "The path has a gap at every point that was calculated.", "The reference lies so high that it says little of how firmly the crystal is polar, and no depth is given for the polar well."]}, "run_times": {"this_property": ["r²SCAN relaxation (16 atoms, 48 k-points, 12 steps): 42 s on 4 vCPUs (AMD EPYC).", "r²SCAN relaxation, 2 runs (16 atoms): 15 s (96 k-points, 4 steps) and 19 s (200 k-points, 2 steps) on 16 vCPUs.", "r²SCAN single point with band energies (16 atoms, 120 k-points, bands at 139 k-points): 18 s on 16 vCPUs (Intel Xeon).", "r²SCAN single point with band energies (16 atoms, 120 k-points, bands at 17 k-points): 9 s on 4 vCPUs (AMD EPYC).", "r²SCAN single point with Berry-phase polarisation, 5 runs (16 atoms, 336 k-points): 20 to 63 s each on 16 vCPUs, summing to 3.0 min.", "r²SCAN single point with Berry-phase polarisation, 2 runs (16 atoms, 336 k-points): 60 s each on 4 vCPUs (AMD EPYC).", "Together these used 74 vCPU-minutes."]}}